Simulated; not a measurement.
{"formula": "KSb", "space_group": "P2_1/c", "property": "point defect", "of": {"defect": "C on Sb's site", "site": ["Sb", "4e", 0.3207, 0.5995, 0.2869]}, "method": {"name": "HSE06 supercell at one k-point, with the atoms held where r²SCAN+rVV10 left them after a search in PBEsol, and corrected for its size", "program": "VASP 6.6.1, with our DFT code for the band gap and the permittivities, and pydefect 0.10.1 for the correction"}, "notes": ["Only the nearest neighbours are listed, so longer bonds may be left out.", "The remaining notes are on the crystal's structure and ground state.", "Without spin–orbit coupling, a narrow gap in r²SCAN+rVV10 of a compound of Sb, Te, Hg or Tl can be too wide as well as too narrow."], "caution": "Some of these results are doubtful; see the notes after them.", "values": {"host_band_gap_eV": 1.23, "stable_charges": [1, 0, -1], "transition_levels": [{"charges": "+1/0", "above_valence_band_eV": 0.4, "below_conduction_band_eV": 0.83}, {"charges": "0/-1", "above_valence_band_eV": 1.09, "below_conduction_band_eV": 0.14}]}, "structure": {"cell": {"a": 7.149, "b": 6.932, "c": 13.352, "beta": 115.02}, "sites": [["K", "4e", 0.2205, 0.0992, 0.3313], ["K", "4e", 0.2403, 0.6675, 0.5325], ["Sb", "4e", 0.3175, 0.1677, 0.6217], ["Sb", "4e", 0.3207, 0.5995, 0.2869]], "relaxed_in": "r²SCAN+rVV10", "starting_structure": "a measured one from the Crystallography Open Database"}, "ground_state": {"method": "r²SCAN+rVV10", "program": "our DFT code", "energy_above_hull_meV_per_atom": 0, "magnetic_order": "none"}, "notes_on_the_results": {"notes": ["Charges from +1 to −1 were calculated, in a supercell of 48 atoms whose images lie 10.0 Å apart. There, at one mean-value k-point, away from Γ, VASP relaxed ten defect structures with PBEsol, and then, with r²SCAN+rVV10, the best at each charge that the defect held. A relaxation stops, often at its first step in the second functional, once it is predicted to gain under 4 meV more in the first or 8 meV in the second, and that gain is counted. One that runs out of steps may have up to 50 meV left. The size correction (after Kumagai and Oba) uses a static permittivity of 8.4 to 12.5 by axis. Of two sites it is on the one that is lowest at a charge of −1, by 0.23 eV in PBEsol. Its other charges were started only there, and on another site its levels may differ.", "VASP then ran HSE06 on three of the defect's structures and on the perfect cell, with the atoms held. Those are the states that were stable in r²SCAN or might become so, and the hybrid hasn't tested any other charge. The valence-band top is the perfect cell's highest level, moved by r²SCAN's step from its k-point to the true top, and the gap of 1.2 eV is HSE06's by our DFT code. These values leave out spin–orbit coupling, which narrows the ground state's gap by 0.03 eV.", "As the Fermi level rises through the gap, the defect's charge goes from +1 to 0, then −1. (+1/0) lies 0.40 eV above the valence-band top and 0.83 eV below the conduction-band bottom. (0/−1) lies 1.09 eV above the valence-band top and 0.14 eV below the conduction-band bottom.", "Counting from the valence-band top, the study from r²SCAN+rVV10's energies, in the same gap, has (+1/0) at 0.27 eV; (0/−1) at 0.98 eV.", "At a charge of −1, it has 2 Sb at 2.16 to 2.19 Å, where Sb had 2 Sb at 2.86 Å. At a charge of 0, with one unpaired electron and 57% of the atoms' spin on one C, it has 2 Sb at 2.14 to 2.17 Å, where Sb had 2 Sb at 2.86 Å, and lies 0.5 Å off the site, and one Sb atom has moved 0.8 Å towards the defect's site. At a charge of +1, it has 2 Sb at 2.06 to 2.12 Å, where Sb had 2 Sb at 2.86 Å, and lies 0.9 Å off the site, and one Sb atom has moved 1.0 Å towards the defect's site.", "The remaining notes are on the crystal's structure and ground state.", "Learned potentials relaxed some other structures of this formula and put them higher, and DFT didn't calculate them, so one may still be lower."], "on_the_method": {"known_error": "Only two deep acceptors' levels were checked, which were 0.06 and 0.13 eV deeper than measured."}}, "run_times": {"this_property": ["Our DFT code, r²SCAN single point (16 atoms, 18 k-points): 23 s on 4 vCPUs (Intel Xeon).", "Our DFT code, r²SCAN single point (16 atoms, 72 k-points): 11 s on 16 vCPUs (AMD EPYC).", "Our DFT code, r²SCAN single point with band energies, 3 runs (16 atoms, 48 k-points): from 7 s (bands at 33 k-points) to 18 s (bands at 91 k-points) on 16 vCPUs (AMD EPYC), summing to 34 s.", "Our DFT code, HSE06 single point with band energies (16 atoms, 24 k-points, bands at 4 k-points): 3.6 min on 32 vCPUs (AMD EPYC).", "Our DFT code, r²SCAN single point with band energies (16 atoms, 36 k-points, bands at 4 k-points): 18 s on 4 vCPUs (AMD EPYC).", "Our DFT code, r²SCAN DFPT Γ-point phonons, permittivity and Born charges with their ground state (16 atoms, 48 k-points, further k-points of its own for the field's response): 3.0 min on 16 vCPUs (AMD EPYC).", "pydefect, finite-size charge corrections, 11 runs: 2 to 4 s each on 4 vCPUs (AMD EPYC), summing to 30 s.", "Its runs, timed or not, include those on the perfect crystal, and the semilocal search for the defect's structures."]}}